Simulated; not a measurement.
{"formula": "TiCoAl", "space_group": "Pnma", "property": "plasma frequency and Fermi velocity", "method": {"name": "r²SCAN", "program": "The DFT code and BoltzTraP2 26.3.1", "known_error": "In our tests on 28 metals, its plasma frequencies missed the measured ones by 13% in the median and were mostly too high, most of all in the magnets Fe and FeSn, at 1.7 and 2.6 times the measured."}, "notes": ["BoltzTraP2 interpolated the bands from 1372 irreducible k-points. The sums over the Fermi surface are at 300 K, without spin–orbit coupling. The plasma frequency is Drude's, unscreened. All electrons are taken to have one mean free path λ, which isn't calculated. Correlations that make electrons heavier are left out.", "The remaining notes are on the crystal's structure and ground state.", "r²SCAN puts the magnetic metals Cr, Fe and Co too low in energy beside many of their compounds, so one that has been made can seem unstable, most of all where that element is among its competing phases."], "caution": "The crystal's structure or ground state is in some doubt; see the notes after the results.", "values": {"plasma_frequency_eV": 2.62, "rms_fermi_velocity_1e5_m_per_s": 2.57, "resistivity_times_mean_free_path_1e-16_ohm_m2": 20.0, "lowest_plasma_frequency_eV": 2.25, "highest_plasma_frequency_eV": 2.91, "resistivity_times_mean_free_path_along_best_axis_1e-16_ohm_m2": 16.4, "resistivity_times_mean_free_path_along_worst_axis_1e-16_ohm_m2": 28.1}, "structure": {"cell": {"a": 5.737, "b": 4.069, "c": 7.056}, "sites": [["Ti", "4c", 0.026, 0.25, 0.178], ["Co", "4c", 0.2271, 0.25, 0.8965], ["Al", "4c", 0.1467, 0.25, 0.5639]], "relaxed_in": "r²SCAN", "starting_structure": "a calculated one from the Open Quantum Materials Database"}, "ground_state": {"method": "r²SCAN", "program": "dft", "energy_above_hull_meV_per_atom": 132, "magnetic_order": "none"}, "notes_on_the_results": {"notes": ["The plasma frequency is 2.91 eV along b, 2.65 along a and 2.25 along c, with a root mean square of 2.62. On their own k-mesh, these sums have 0.54 states per eV and atom at the Fermi level.", "The resistivity times λ is 16.4 × 10⁻¹⁶ Ω m² along b, 18.8 along a and 28.1 along c, with a harmonic mean of 20.0.", "The remaining notes are on the crystal's structure and ground state.", "Another structure of this formula, one from OQMD in space group P-62m, lies 45 meV per atom below the crystal."]}, "run_times": {"this_property": ["r²SCAN single point with band energies, 8 runs (12 atoms, 280 k-points): from 9 s (bands at 90 k-points) to 23 s (bands at 216 k-points) on 16 vCPUs (Intel Xeon), summing to 2.4 min.", "BoltzTraP2, band interpolation and Boltzmann transport, 4 runs (12 atoms, 8 bands): from 4 s (90 irreducible k-points) to 9 s (1,372 irreducible k-points) on 4 vCPUs (AMD EPYC), summing to 21 s.", "Together these used 40 vCPU-minutes."]}}